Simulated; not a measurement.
{"material": "amorphous SiO₂/largely crystalline HfO₂ with an oxide layer of 50% In and 50% Mo", "family": "dipole layers between amorphous silica and largely crystalline hafnia", "design": {"dopant": "Mo", "codopant": "In", "share": 50}, "added_cations_1e14_per_cm2": {"In": 3.63, "Mo": 3.63}, "method": "Learned potentials made this structure. NEP89 quenched the two films, and PET-MAD relaxed them, and then, with every mass set to 25 u, melted the middle of the stack at 5000 K, held it at 3200 K for 4.5 ps, cooled it to 1400 K in 9 ps and then to 100 K, and relaxed it. r²SCAN at 500 eV (PAW, Γ point, dipole correction) then relaxed it for up to 12 steps, towards 0.12 eV/Å. Atoms tagged 0 stayed where the potentials put them, and those tagged 2 moved as one body. The undoped stacks' and crystalline oxides' values were calculated beforehand in the DFT code, with the same PAW files. A threshold shift is the vacuum step of a blank, which is the same stack with a layer of HfO₂, less this stack's.", "check_against_measurements": "This method missed its check: for six elements, differences between mean shifts were 0.32 V off, where 0.25 was allowed and predicting no change gives 0.44. That supports a large change's direction, and not its size. The other quantities are unchecked. No measured shift was compared for In. No measured shift was compared for Mo.", "limits": "There is no silicon channel, gate metal or fixed charge, and the layer was put at the interface by hand. The potentials have no explicit long-range electrostatics. PET-MAD's energies favour large dipoles more than r²SCAN's do, so it probably exaggerates differences between layers. The slab's free faces can set its gap. The melt's height is fixed by an assumed volume for each oxide, which the added thickness mostly repeats.", "note": "This is one small glass. Its step scatters from glass to glass by 0.6 to 1.2 V, depending on the layer, so only the mean of many is a prediction. A state's shares are as the DFT code divides it among the atoms, and another division would give other shares.", "zero_of_the_shifts": "The blank only adds HfO₂ to HfO₂, which should shift nothing, yet its vacuum step lies 0.26 ± 0.05 V from that of the stack with no layer, for an unknown cause. So the zero of these shifts is unsure by about that much, and those from the blank were mostly more negative than the measured ones. This layer's mean shift is negative from the blank and positive from the stack with no layer, so the calculation doesn't show which way it moves a threshold.", "threshold_shift_of_all_cells_V": {"mean": -0.236, "standard_error": 0.079, "cells": 126, "mean_from_the_stack_with_no_layer": 0.022}, "r2SCAN": {"vacuum_step_hafnia_less_silica_eV": -0.775, "slab_gap_eV": 2.187, "highest_filled_state_shares": {"O": 0.95, "Si": 0.01, "Hf": 0.04, "In": 0.01, "Mo": 0.0}, "lowest_empty_state_shares": {"O": 0.38, "Si": 0.0, "Hf": 0.04, "In": 0.0, "Mo": 0.58}, "threshold_shift_V": -0.686, "largest_force_left_eV_per_angstrom": 0.089, "dopants": {"In": {"effective_coordination_number": 4.71, "oxygen_bond_angstrom": 2.1, "share_of_its_oxygens_on_Si": 0.11, "share_of_its_oxygens_on_Hf": 0.61}, "Mo": {"effective_coordination_number": 4.23, "oxygen_bond_angstrom": 1.803, "share_of_its_oxygens_on_Si": 0.0, "share_of_its_oxygens_on_Hf": 0.59}}, "Si_O_Si_bridges": 47, "oxygens_on_one_Si": 2, "O_O_bonds": 0}, "structure_from_the_learned_potentials": {"cell_angstrom": [10.5, 10.5, 30.0], "elements": "O Si O O O O O O O O O O O Si Si Si O O Si Si O O O O Si Si O Si Si O Si O Si O O O O Si O Si Si O O O Si O O O O O Si O O O O O O O Si O Si O Si O O Si Si Si Si O O O Hf O O Hf Hf O O O O O O O O O O O O Hf O O O Hf O Hf O O O O O O Hf O Hf O O Hf Hf Hf O O Hf O O O Hf Hf O O O O Hf O Hf Hf O Hf O Hf O Hf O O Hf Hf O O O Hf O O O Hf In O O Mo O O O O Mo In O O Mo Mo O In O O O O O O O O O In", "tags": "01100111000100001100110111110001100100111000001010010110000111100011001111121122222111212221111211212221112211212222112211212122112221122211121211111111111111111111111111", "positions_angstrom": [[9.02, 7.674, 6.077], [8.242, 7.714, 12.412], [3.27, 6.937, 10.659], [6.569, 7.898, 8.686], [5.704, 0.952, 7.728], [3.364, 8.844, 12.455], [7.446, 6.298, 12.282], [2.575, 1.785, 9.66], [7.184, 9.766, 6.139], [5.627, 4.313, 5.51], [6.888, 3.154, 7.395], [1.083, 2.843, 11.545], [9.786, 10.264, 6.036], [10.114, 6.482, 6.415], [3.222, 9.884, 6.357], [6.782, 3.162, 5.767], [9.842, 7.56, 12.794], [1.985, 6.798, 12.975], [4.653, 4.762, 6.776], [9.652, 3.538, 6.051], [5.666, 6.069, 10.37], [0.711, 7.152, 10.636], [3.261, 10.345, 7.909], [5.739, 2.897, 9.743], [5.97, 5.8, 11.928], [1.963, 6.497, 9.828], [2.031, 9.794, 10.182], [0.536, 6.7, 12.202], [9.175, 4.836, 8.673], [6.327, 1.685, 5.276], [5.993, 0.391, 6.204], [6.998, 10.304, 9.916], [3.122, 10.019, 11.384], [0.166, 2.249, 5.91], [3.303, 5.57, 6.352], [0.192, 5.124, 12.239], [5.41, 5.811, 7.742], [2.508, 6.942, 6.769], [6.088, 1.598, 11.824], [5.404, 2.968, 11.321], [7.684, 8.909, 9.414], [2.224, 7.022, 8.361], [3.272, 8.268, 6.276], [9.987, 6.098, 8.007], [8.67, 9.215, 6.567], [1.891, 0.118, 5.735], [8.247, 8.286, 10.838], [4.352, 3.371, 7.613], [6.233, 9.703, 12.442], [10.084, 5.055, 5.604], [0.534, 0.724, 6.439], [9.705, 4.195, 10.054], [1.067, 7.062, 6.057], [2.611, 0.85, 12.18], [6.008, 4.199, 12.144], [8.748, 9.251, 8.189], [8.274, 3.358, 5.195], [9.363, 3.619, 7.634], [5.638, 2.512, 8.201], [3.799, 3.098, 11.562], [6.0, 0.094, 11.161], [4.722, 6.509, 12.756], [0.538, 4.246, 10.936], [4.597, 10.316, 5.636], [0.81, 0.624, 8.068], [6.348, 6.304, 8.942], [2.526, 2.175, 11.234], [3.375, 7.233, 12.232], [2.168, 0.381, 8.958], [7.698, 5.417, 8.937], [7.374, 2.168, 14.344], [1.726, 4.884, 9.998], [1.912, 10.05, 20.684], [4.848, 1.599, 14.621], [7.247, 9.045, 21.076], [1.999, 0.791, 24.372], [8.756, 0.219, 17.368], [5.327, 1.559, 19.291], [3.748, 7.19, 24.804], [3.748, 9.996, 24.745], [7.247, 9.998, 24.752], [7.25, 1.94, 24.803], [3.749, 4.747, 24.75], [0.293, 9.996, 16.977], [3.846, 1.86, 17.257], [5.375, 9.142, 19.211], [8.989, 4.794, 22.796], [2.098, 8.307, 15.548], [8.998, 7.515, 22.988], [8.998, 0.793, 24.375], [5.497, 10.042, 22.791], [2.462, 3.378, 19.008], [0.415, 0.822, 20.811], [5.588, 10.419, 20.751], [2.039, 8.467, 19.224], [1.999, 6.041, 24.377], [2.382, 0.676, 18.878], [7.384, 1.958, 17.154], [8.988, 10.042, 22.79], [8.877, 1.273, 19.081], [7.247, 4.749, 24.758], [5.498, 4.793, 22.795], [5.5, 0.792, 24.376], [9.684, 7.899, 15.662], [3.931, 7.685, 19.488], [3.762, 8.873, 21.197], [3.749, 1.938, 24.802], [0.25, 3.378, 23.276], [5.863, 5.556, 17.106], [1.975, 4.561, 20.63], [1.996, 4.789, 22.794], [7.195, 3.896, 21.038], [3.751, 8.627, 23.274], [2.0, 2.263, 22.985], [5.499, 7.514, 22.991], [1.996, 10.038, 22.789], [7.299, 8.051, 19.2], [9.18, 4.849, 20.512], [0.247, 9.997, 24.742], [0.25, 7.19, 24.802], [8.695, 6.736, 20.023], [7.245, 1.114, 20.851], [0.249, 8.626, 23.272], [0.241, 3.656, 21.202], [7.249, 3.383, 23.279], [9.124, 0.034, 20.715], [7.25, 7.191, 24.805], [3.75, 3.378, 23.276], [0.251, 8.832, 21.222], [5.376, 4.903, 20.615], [0.251, 1.938, 24.801], [8.998, 6.044, 24.38], [5.501, 2.265, 22.99], [0.599, 5.71, 19.771], [7.293, 2.557, 19.222], [5.5, 6.042, 24.38], [8.999, 2.266, 22.988], [0.248, 4.748, 24.748], [0.478, 10.375, 14.228], [7.327, 8.215, 15.778], [3.844, 3.47, 21.055], [1.999, 7.512, 22.987], [9.707, 1.828, 16.373], [7.248, 8.632, 23.276], [0.434, 1.923, 14.722], [3.606, 0.912, 20.943], [7.326, 9.303, 17.567], [3.911, 2.61, 15.681], [8.181, 10.209, 15.441], [9.628, 3.545, 14.65], [2.277, 2.731, 14.942], [4.22, 6.875, 17.597], [0.474, 9.077, 15.499], [0.091, 7.661, 19.515], [5.792, 6.756, 15.45], [5.727, 4.175, 18.75], [8.205, 2.954, 15.655], [3.505, 1.938, 19.352], [3.472, 5.967, 20.469], [4.129, 7.969, 15.795], [4.49, 10.375, 10.596], [7.346, 6.828, 17.488], [7.712, 8.295, 13.793], [5.854, 6.693, 19.895], [5.564, 9.356, 15.485], [9.229, 9.231, 19.084], [7.353, 4.44, 16.093], [4.588, 4.218, 15.924], [8.663, 3.955, 18.905], [6.53, 0.2, 14.196]]}, "structure_after_r2SCAN": {"cell_angstrom": [10.5, 10.5, 30.0], "elements": "O Si O O O O O O O O O O O Si Si Si O O Si Si O O O O Si Si O Si Si O Si O Si O O O O Si O Si Si O O O Si O O O O O Si O O O O O O O Si O Si O Si O O Si Si Si Si O O O Hf O O Hf Hf O O O O O O O O O O O O Hf O O O Hf O Hf O O O O O O Hf O Hf O O Hf Hf Hf O O Hf O O O Hf Hf O O O O Hf O Hf Hf O Hf O Hf O Hf O O Hf Hf O O O Hf O O O Hf In O O Mo O O O O Mo In O O Mo Mo O In O O O O O O O O O In", "tags": "01100111000100001100110111110001100100111000001010010110000111100011001111121122222111212221111211212221112211212222112211212122112221122211121211111111111111111111111111", "positions_angstrom": [[9.02, 7.674, 6.077], [8.298, 7.713, 12.353], [3.309, 6.882, 10.709], [6.569, 7.898, 8.686], [5.704, 0.952, 7.728], [3.467, 8.863, 12.433], [7.476, 6.315, 12.262], [2.625, 1.771, 9.65], [7.184, 9.766, 6.139], [5.627, 4.313, 5.51], [6.888, 3.154, 7.395], [1.118, 2.837, 11.469], [9.786, 10.264, 6.036], [10.114, 6.482, 6.415], [3.222, 9.884, 6.357], [6.782, 3.162, 5.767], [9.885, 7.541, 12.69], [2.002, 6.903, 13.004], [4.653, 4.762, 6.776], [9.652, 3.538, 6.051], [5.679, 6.082, 10.382], [0.78, 7.142, 10.608], [3.261, 10.345, 7.909], [5.752, 2.912, 9.737], [6.003, 5.806, 11.938], [2.025, 6.47, 9.825], [2.084, 9.814, 10.205], [0.598, 6.704, 12.169], [9.175, 4.836, 8.673], [6.327, 1.685, 5.276], [5.993, 0.391, 6.204], [7.004, 10.3, 9.934], [3.166, 10.054, 11.414], [0.166, 2.249, 5.91], [3.303, 5.57, 6.352], [0.321, 5.122, 12.23], [5.41, 5.811, 7.742], [2.508, 6.942, 6.769], [6.206, 1.63, 11.834], [5.467, 2.956, 11.326], [7.679, 8.917, 9.406], [2.224, 7.022, 8.361], [3.272, 8.268, 6.276], [9.987, 6.098, 8.007], [8.67, 9.215, 6.567], [1.891, 0.118, 5.735], [8.286, 8.271, 10.788], [4.352, 3.371, 7.613], [6.36, 9.658, 12.461], [10.084, 5.055, 5.604], [0.534, 0.724, 6.439], [9.72, 4.234, 10.062], [1.067, 7.062, 6.057], [2.574, 0.876, 12.219], [6.031, 4.21, 12.146], [8.748, 9.251, 8.189], [8.274, 3.358, 5.195], [9.363, 3.619, 7.634], [5.638, 2.512, 8.201], [3.855, 3.057, 11.578], [6.08, 0.113, 11.242], [4.775, 6.526, 12.816], [0.578, 4.246, 10.908], [4.597, 10.316, 5.636], [0.81, 0.624, 8.068], [6.348, 6.304, 8.942], [2.562, 2.189, 11.211], [3.426, 7.257, 12.268], [2.168, 0.381, 8.958], [7.698, 5.417, 8.937], [7.802, 1.702, 14.501], [1.764, 4.863, 9.947], [2.94, 9.573, 20.764], [5.298, 0.994, 14.689], [8.282, 8.578, 21.146], [3.037, 0.335, 24.456], [9.738, -0.251, 17.382], [6.318, 1.089, 19.354], [4.786, 6.734, 24.888], [4.786, 9.54, 24.829], [8.284, 9.542, 24.836], [8.288, 1.484, 24.887], [4.786, 4.291, 24.834], [1.16, 9.316, 16.928], [4.763, 1.533, 17.377], [6.404, 8.656, 19.29], [10.026, 4.338, 22.88], [2.947, 7.574, 15.569], [10.035, 7.059, 23.073], [10.035, 0.337, 24.459], [6.535, 9.586, 22.875], [3.423, 2.876, 19.136], [1.423, 0.328, 20.88], [6.6, 9.937, 20.825], [3.082, 7.98, 19.305], [3.036, 5.585, 24.461], [3.437, 0.167, 18.985], [8.351, 1.471, 17.219], [10.025, 9.586, 22.875], [9.87, 0.748, 19.111], [8.284, 4.293, 24.842], [6.535, 4.337, 22.88], [6.537, 0.336, 24.46], [10.422, 7.385, 15.45], [4.97, 7.194, 19.571], [4.801, 8.402, 21.269], [4.786, 1.482, 24.886], [1.287, 2.922, 23.361], [6.867, 4.996, 17.076], [3.002, 4.096, 20.72], [3.034, 4.333, 22.878], [8.228, 3.416, 21.119], [4.788, 8.171, 23.358], [3.037, 1.807, 23.069], [6.536, 7.058, 23.075], [3.034, 9.582, 22.873], [8.319, 7.539, 19.287], [10.21, 4.364, 20.614], [1.284, 9.541, 24.826], [1.287, 6.734, 24.886], [9.721, 6.234, 20.064], [8.256, 0.643, 20.917], [1.287, 8.17, 23.357], [1.272, 3.192, 21.292], [8.286, 2.927, 23.364], [10.134, -0.465, 20.776], [8.288, 6.735, 24.889], [4.787, 2.922, 23.36], [1.286, 8.34, 21.295], [6.412, 4.429, 20.69], [1.288, 1.482, 24.886], [10.035, 5.588, 24.464], [6.538, 1.809, 23.075], [1.625, 5.245, 19.882], [8.328, 2.077, 19.295], [6.537, 5.586, 24.464], [10.036, 1.81, 23.072], [1.285, 4.292, 24.832], [1.373, 9.743, 14.244], [8.127, 7.844, 15.882], [4.886, 2.993, 21.135], [3.036, 7.056, 23.071], [10.625, 1.307, 16.292], [8.286, 8.176, 23.361], [1.308, 1.322, 14.582], [4.621, 0.45, 21.086], [8.337, 8.818, 17.663], [4.642, 2.188, 15.772], [8.897, 9.812, 15.515], [10.267, 2.658, 14.288], [2.942, 2.402, 15.213], [5.222, 6.277, 17.699], [1.352, 8.411, 15.445], [1.127, 7.188, 19.571], [6.721, 6.251, 15.443], [6.792, 3.736, 18.802], [9.004, 2.336, 15.593], [4.508, 1.464, 19.497], [4.514, 5.478, 20.549], [4.98, 7.315, 15.881], [4.54, 10.483, 10.696], [8.235, 6.362, 17.519], [7.904, 8.277, 13.795], [6.885, 6.24, 20.069], [6.27, 8.872, 15.827], [10.249, 8.724, 19.154], [8.438, 3.93, 16.109], [5.528, 3.721, 15.861], [9.733, 3.429, 19.021], [7.046, -0.301, 14.354]]}, "run_times": ["melt and quench of 2 cells with the learned potential PET-MAD, 64 runs (170 atoms): 1,964 to 9,350 s each on 4 vCPUs (AMD EPYC, Intel Xeon).", "r²SCAN relaxation, 128 runs (170 atoms): 116 to 1,309 s each on 16 vCPUs (AMD EPYC, Intel Xeon).", "HSE06 single point, 4 runs (170 atoms): 805 to 995 s each on 16 vCPUs (Intel Xeon)."]}